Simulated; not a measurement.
{"formula": "GaAs", "space_group": "F-43m", "property": "point defect", "of": {"defect": "Ba on Ga's site"}, "method": {"name": "HSE06 supercell at one k-point, with the atoms relaxed from where r²SCAN left them after a search in PBEsol, and corrected for its size, with r²SCAN's changes of energy in a larger supercell of 128 atoms", "program": "VASP 6.6.1, with our DFT code for the band gap and the permittivities, our DFT code for the step to the valence-band top, and pydefect 0.10.1 for the correction", "known_error": "This sort of defect wasn't checked systematically, but donors' levels deeper than 0.1 eV were 0.3 eV from measured ones on average, and anion vacancies' 0.5 eV; those tests had no larger supercell and no relaxation in the hybrid. This method failed a later check on impurities of many sorts, though it would have passed without the cases in Ge. It missed 11 of 52 measured levels, and we allowed at most a fifth. With each missed one put at a band edge, it was off by 17% of the gap on average, and a guess of mid-gap by 24%. That leaves out 54 more, which it hadn't settled or hadn't been run for. Of the 33 in hosts other than Ge it missed 2, and was off by 9%, against that guess's 24%. Any check of this hybrid's levels against measurement, here or in the notes, used r²SCAN's step from the supercell's highest filled level to the valence-band top. None was repeated with the hybrid's own step, which is used here. That step is calculated in our DFT code, and is taken to be the same in VASP."}, "notes": ["Charges from +1 to −1 were calculated, in a supercell of 54 atoms whose images lie 12.0 Å apart. There, at one mean-value k-point, away from Γ, VASP relaxed ten defect structures with PBEsol, and then, with r²SCAN, the best at each charge that the defect held. A relaxation stops, often at its first step in the second functional, once it is predicted to gain under 4 meV more in the first or 8 meV in the second, and that gain is counted. One that runs out of steps may have up to 50 meV left. The size correction (after Kumagai and Oba) uses a static permittivity of 13.6."], "caution": "Some of these results are doubtful; see the notes after them.", "structure": {"cell": {"a": 5.666}, "sites": [["Ga", "4a", 0, 0, 0], ["As", "4c", 0.25, 0.25, 0.25]], "relaxed_in": "r²SCAN", "starting_structure": "a measured one from the Crystallography Open Database"}, "values": {"host_band_gap_eV": 1.35, "stable_charges": [1, 0, -1], "transition_levels": [{"charges": "+1/0", "above_valence_band_eV": 0.34, "below_conduction_band_eV": 1.01}, {"charges": "0/-1", "above_valence_band_eV": 0.61, "below_conduction_band_eV": 0.74}]}, "ground_state": {"method": "r²SCAN", "program": "our DFT code", "energy_above_hull_meV_per_atom": 0, "magnetic_order": "none"}, "notes_on_the_results": {"notes": ["VASP then relaxed the perfect cell and three of the defect's structures in HSE06, on the same lattice. The perfect cell's atoms hardly moved. The valence-band top is the perfect cell's highest level, moved by HSE06's own step from its k-point to the true top, and the gap of 1.4 eV is HSE06's by our DFT code. The step from the perfect cell's highest filled level to the valence-band top is 0.21 eV, by two HSE06 runs in our DFT code on r²SCAN's structures: the perfect supercell at its one k-point, and the crystal's own cell on a k-mesh. Having only one k-point shifts that level, usually downwards through the exact exchange, and counting the step from it cancels that error.", "With r²SCAN, VASP also relaxed the states that are stable or nearly so in a larger supercell, of 128 atoms whose images lie 16.0 Å apart, and corrected them likewise. That changed their energies by +0.81 eV at +1, +0.23 eV at 0 and −0.18 eV at −1. HSE06 wasn't run in that cell, and its energies at those charges are given the same changes. A still larger cell might move a level by up to as much again, either way.", "As the Fermi level rises through the gap, the defect's charge goes from +1 to 0, then −1. (+1/0) lies 0.34 eV above the valence-band top and 1.01 eV below the conduction-band bottom. (0/−1) lies 0.61 eV above the valence-band top and 0.74 eV below the conduction-band bottom.", "Counting from the valence-band top, the study from r²SCAN's energies, in the same gap, has (+1/0) at 0.28 eV; (0/−1) at 0.62 eV.", "At a charge of −1, it has 4 As at 2.92 to 3.04 Å and 2 Ga at 3.31 to 3.40 Å, where Ga had 4 As at 2.45 Å, and lies 1.1 Å off the site, and one As atom has moved 1.4 Å away from the defect's site. At a charge of 0, with one unpaired electron and 51% of the atoms' spin on two As, it has 4 As at 2.94 to 3.09 Å and 4 Ga at 3.49 Å, where Ga had 4 As at 2.45 Å, and lies 1.2 Å off the site, and 2 As atoms have moved 1.0 Å away from the defect's site. At a charge of +1, it has 6 As at 2.99 to 3.41 Å and 4 Ga at 3.46 Å, where Ga had 4 As at 2.45 Å, and lies 1.3 Å off the site, and 2 As atoms have moved 1.0 Å away from the defect's site.", "The defect's own relaxation in HSE06 gained 0.01 eV at +1, 0.01 eV at 0 and 0.01 eV at −1.", "No figures are given for its capture of an electron at a charge of 0, since the larger supercell changed the energies of the two charges very unequally, but the atoms' relaxation between them was calculated only in the smaller one.", "This Ba has no valence electron left to give once the defect's charge is −1, so at +1 the further holes are on the host's atoms. At a charge of +1 the larger supercell changed the energy by far more than is usual, so the two cells may have relaxed to different structures, and the energies and levels there are less sure. Only the nearest neighbours are listed, so longer bonds may be left out.", "The functionals r²SCAN, HSE06 and DD-RSH-CAM agree that this defect can turn positive (a donor level) or negative (an acceptor level), and that it is stable at a charge of +1, 0 and −1. A level counts here however deep it is, and needn't dope the crystal. Of the levels that can be compared, (+1/0) differs most: r²SCAN, HSE06 and DD-RSH-CAM put it 21%, 25% and 29% of the way up their gaps, and differ by 8% of the gap. These results aren't independent: each hybrid starts from r²SCAN's structures and spins and tries no other charge, and r²SCAN takes HSE06's band edges. In this comparison HSE06's valence-band top rests on its own step from the supercell's k-point, and DD-RSH-CAM's on r²SCAN's, which can by itself part their levels.", "The remaining notes are on the crystal's structure and ground state.", "At its size, the gap in r²SCAN is typically 20 to 40% too narrow, by our tests, and can be under half the real one."]}, "run_times": {"this_property": ["Our DFT code, r²SCAN single point (2 atoms, 6×6×6 k-mesh): 3 s on 4 vCPUs (AMD EPYC).", "Our DFT code, HSE06 single point with band energies (2 atoms, 7×7×7 k-mesh, bands at 1 k-point): 8 s on 16 vCPUs (AMD EPYC).", "Our DFT code, r²SCAN single point with band energies (2 atoms, 7×7×7 k-mesh, bands at 4 k-points): 4 s on 4 vCPUs (AMD EPYC).", "Our DFT code, r²SCAN DFPT Γ-point phonons, permittivity and Born charges with their ground state (2 atoms, 8×8×8 k-mesh, further k-points of its own for the field's response): 16 s on 4 vCPUs (Intel Xeon).", "pydefect, finite-size charge corrections, 22 runs: 2 to 3 s each on 4 vCPUs, summing to 49 s.", "Our DFT code, HSE06 single point of the perfect supercell for the step to the valence-band top (54 atoms, 1 k-point): 38 s on 16 vCPUs (Intel Xeon).", "Our DFT code, HSE06 single point with band edges for the step to the valence-band top (2 atoms, 576 k-points): 17 s on 16 vCPUs (Intel Xeon).", "Its runs, timed or not, include those on the perfect crystal, and the semilocal search for the defect's structures."]}}